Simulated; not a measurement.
{"formula": "MgZnSe2", "space_group": "Cm", "property": "Seebeck coefficient against doping and temperature", "of": {"carriers": "electrons"}, "method": {"name": "Boltzmann equation at a constant relaxation time, on r²SCAN's bands with spin–orbit coupling and without rVV10", "program": "The DFT code and BoltzTraP2 26.3.1"}, "notes": ["BoltzTraP2 interpolated the bands from 229 k-points that symmetry leaves distinct, and misses further points near the edges by about 1 meV.", "Each mass is that of one parabolic band with as many electrons and the same conductivity or Seebeck coefficient.", "The values without an axis are for grains of all orientations side by side. In so low a symmetry the axes are the conductivity's principal ones, which are found anew at each doping and temperature.", "While one sign of carrier conducts, the coefficient depends on how the relaxation time changes with energy, and not on its length. The second set of values has scattering in proportion to the density of states, which in doped crystals missed measurements by more, nearly always falling short, and sometimes had the wrong sign.", "The highest power factor is sought among the dopings of 10¹⁷ to 10²¹ per cm³ that give the coefficient the carriers' own sign, and leave the Fermi level within 0.5 eV of the gap.", "Doping only moves the Fermi level in the static crystal's bands, which is crude at 10²¹ per cm³. Phonon drag and polarons are left out, and whether the crystal can be so doped or so heated isn't calculated.", "The remaining notes are on the crystal's structure and ground state.", "The gap in r²SCAN+rVV10 is typically 20 to 30% too narrow, by our tests."], "caution": "Some of these results are doubtful; see the notes after them.", "structure": {"cell": {"a": 13.558, "b": 4.078, "c": 7.106, "beta": 99.82}, "sites": [["Mg", "2a", 0, 0, 0], ["Mg", "2a", 0.2461, 0, 0.7402], ["Zn", "2a", 0.4944, 0, 0.492], ["Zn", "2a", 0.7483, 0, 0.2495], ["Se", "2a", 0.1913, 0, 0.0683], ["Se", "2a", 0.4371, 0, 0.8005], ["Se", "2a", 0.6781, 0, 0.5452], ["Se", "2a", 0.932, 0, 0.3161]], "relaxed_in": "r²SCAN+rVV10", "starting_structure": "a calculated one from the Alexandria database"}, "values": {"net_doping_per_cm3": [1e+18, 1e+19, 1e+20, 1e+21], "seebeck_coefficient_microvolt_per_K": {"300 K": [-274, -107, -28, null], "600 K": [-364, -178, -55, null], "900 K": [-419, -228, -82, null]}, "seebeck_coefficient_with_scattering_by_density_of_states_microvolt_per_K": {"300 K": [-225, -72, -10, null], "600 K": [-311, -131, -22, null], "900 K": [-362, -174, -36, null]}, "seebeck_coefficient_by_axis_microvolt_per_K": {"best conducting": {"300 K": [-274, -107, -29, null], "600 K": [-364, -179, -57, null], "900 K": [-420, -230, -84, null]}, "second": {"300 K": [-274, -107, -28, null], "600 K": [-364, -178, -55, null], "900 K": [-419, -228, -82, null]}, "third": {"300 K": [-273, -106, -27, null], "600 K": [-363, -177, -53, null], "900 K": [-417, -226, -78, null]}}, "conductivity_over_relaxation_time_1e18_per_ohm_m_s": {"300 K": [0.15, 1.5, 12, null], "600 K": [0.14, 1.4, 11, null], "900 K": [0.14, 1.3, 11, null]}, "conductivity_over_relaxation_time_by_axis_1e18_per_ohm_m_s": {"best conducting": {"300 K": [0.17, 1.6, 13, null], "600 K": [0.16, 1.5, 13, null], "900 K": [0.15, 1.5, 12, null]}, "second": {"300 K": [0.15, 1.4, 11, null], "600 K": [0.14, 1.4, 11, null], "900 K": [0.13, 1.3, 11, null]}, "third": {"300 K": [0.14, 1.4, 11, null], "600 K": [0.13, 1.3, 10, null], "900 K": [0.13, 1.2, 10, null]}}, "fermi_level_above_the_conduction_band_bottom_eV": {"300 K": [-0.01, 0.09, 0.38, null], "600 K": [-0.09, 0.06, 0.37, null], "900 K": [-0.18, 0.02, 0.35, null]}, "conductivity_mass_in_electron_masses": {"300 K": [0.18, 0.19, 0.24, null], "600 K": [0.2, 0.2, 0.25, null], "900 K": [0.21, 0.21, 0.25, null]}, "seebeck_mass_in_electron_masses": {"300 K": [0.18, 0.18, 0.2, null], "600 K": [0.18, 0.18, 0.2, null], "900 K": [0.19, 0.19, 0.2, null]}, "highest_power_factor_over_relaxation_time_1e10_W_per_m_K2_s": {"300 K": 1.7, "600 K": 4.7, "900 K": 8.3}, "doping_at_that_power_factor_per_cm3": {"300 K": 6e+18, "600 K": 2e+19, "900 K": 4e+19}, "seebeck_coefficient_at_that_power_factor_microvolt_per_K": {"300 K": -135, "600 K": -136, "900 K": -137}, "gap_of_these_bands_eV": 2.44}, "ground_state": {"method": "r²SCAN+rVV10", "program": "dft", "energy_above_hull_meV_per_atom": 26, "magnetic_order": "none"}, "notes_on_the_results": {"notes": ["The bands have a gap of 2.44 eV, against a gap of 2.55 eV without spin–orbit coupling.", "Within 0.3 eV of their bottom, the conduction bands have minima at Γ (one valley).", "A null Seebeck coefficient at one doping is where the Fermi level would lie over 0.5 eV beyond the gap, which wasn't calculated."], "on_the_method": {"known_error": "In our only tests with gaps over 1 eV in r²SCAN, on three oxides and TiCoSb, whose gaps reach 2.2 eV, it fell short of all 14 measured coefficients, typically by a third."}}, "run_times": {"this_property": ["r²SCAN single point, 2 runs (8 atoms): 10 s (60 k-points) and 20 s (225 k-points) on 4 vCPUs (AMD EPYC).", "r²SCAN single point with band energies, 2 runs (8 atoms, 60 k-points): 9 s (bands at 5 k-points) and 25 s (bands at 108 k-points) on 4 vCPUs (AMD EPYC).", "r²SCAN+SOC single point with band energies, 3 runs (8 atoms, 60 k-points): from 23 s (bands at 64 k-points) to 35 s (bands at 125 k-points) on 16 vCPUs (AMD EPYC), summing to 81 s.", "BoltzTraP2, band interpolation and Boltzmann transport (8 atoms, 16 bands, 229 irreducible k-points): 8 s on 4 vCPUs (AMD EPYC).", "BoltzTraP2, band interpolation and search for valleys (8 atoms, 16 bands, 229 irreducible k-points): 5 s on 4 vCPUs (AMD EPYC).", "Together these used 27 vCPU-minutes."]}}